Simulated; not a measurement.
{"formula": "LaIr2Ge2", "space_group": "I4/mmm", "property": "Bader charges", "method": {"name": "r²SCAN, with Bader's analysis of the density", "program": "our DFT code", "known_error": "In our tests on over 100 crystals, our DFT code's and VASP's mean charges of an element differed by 0.01 e in the median, and by about 0.3 e at most, in perchlorates, where our DFT code's match a calculation with all the electrons."}, "notes": ["A Bader charge is not an oxidation state: in a salt it's usually smaller, and in an alloy it also counts how the atoms share the space.", "Our own script averages the atoms' charges, and gives any maximum of the density on a bond between two like atoms of a non-metal or metalloid to those atoms.", "Electrons between the atoms, as in an electride, count as an atom's unless the density has a maximum there.", "The values leave out spin–orbit coupling."], "caution": "The crystal's structure or ground state is in some doubt; see the notes after the results.", "values": {"mean_charges_e": {"La": 1.59, "Ir": -0.88, "Ge": 0.09}, "mean_basin_volumes_Å3": {"La": 20.7, "Ir": 20.6, "Ge": 15.8}}, "structure": {"cell": {"a": 4.197, "c": 10.633}, "sites": [["La", "2a", 0, 0, 0], ["Ir", "4d", 0, 0.5, 0.25], ["Ge", "4e", 0, 0, 0.3729]], "relaxed_in": "r²SCAN", "starting_structure": "a calculated one from the Alexandria database"}, "ground_state": {"method": "r²SCAN", "program": "our DFT code", "energy_above_hull_meV_per_atom": 10, "magnetic_order": "none"}, "notes_on_the_results": {"notes": ["The remaining notes are on the crystal's structure and ground state.", "The crystal lies 10 meV per atom above another structure of this formula, one from the Materials Project in space group P4/nmm."]}, "run_times": {"this_property": ["Our DFT code, r²SCAN single point with Bader charges (5 atoms, 972 k-points): 17 s on 4 vCPUs (AMD EPYC)."]}}